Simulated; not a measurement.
{"formula": "Pt4Ag7", "space_group": "Cm", "property": "Bader charges", "method": {"name": "r²SCAN, with Bader's analysis of the density", "program": "our DFT code", "known_error": "In our tests on over 100 crystals, our DFT code's and VASP's mean charges of an element differed by 0.01 e in the median, and by about 0.3 e at most, in perchlorates, where our DFT code's match a calculation with all the electrons."}, "notes": ["Sites are numbered by element in the order of the structure's list, and are given only where an element's atoms differ by 0.05 e or more.", "A Bader charge is not an oxidation state: in a salt it's usually smaller, and in an alloy it also counts how the atoms share the space.", "Our own script averages the atoms' charges, and gives any maximum of the density on a bond between two like atoms of a non-metal or metalloid to those atoms.", "Electrons between the atoms, as in an electride, count as an atom's unless the density has a maximum there.", "The values leave out spin–orbit coupling."], "structure": {"cell": {"a": 12.537, "b": 2.82, "c": 11.822, "beta": 120.39}, "sites": [["Pt", "2a", 0, 0, 0], ["Pt", "2a", 0.0861, 0, 0.6357], ["Pt", "2a", 0.1752, 0, 0.2727], ["Pt", "2a", 0.7175, 0, 0.0966], ["Ag", "2a", 0.2723, 0, 0.9181], ["Ag", "2a", 0.3608, 0, 0.5472], ["Ag", "2a", 0.448, 0, 0.1812], ["Ag", "2a", 0.5422, 0, 0.8176], ["Ag", "2a", 0.6325, 0, 0.4551], ["Ag", "2a", 0.8113, 0, 0.7321], ["Ag", "2a", 0.9021, 0, 0.3636]], "relaxed_in": "r²SCAN", "starting_structure": "a calculated one from the Alexandria database"}, "values": {"mean_charges_e": {"Pt": -0.29, "Ag": 0.17}, "charges_of_unlike_sites_e": {"Pt1": -0.26, "Pt2": -0.41, "Pt3": -0.27, "Pt4": -0.22, "Ag1": 0.17, "Ag2": 0.14, "Ag3": 0.2, "Ag4": 0.18, "Ag5": 0.15, "Ag6": 0.14, "Ag7": 0.18}, "mean_basin_volumes_Å3": {"Pt": 17.9, "Ag": 15.5}}, "ground_state": {"method": "r²SCAN", "program": "our DFT code", "energy_above_hull_meV_per_atom": 36, "magnetic_order": "none"}, "run_times": {"this_property": ["Our DFT code, r²SCAN single point with Bader charges (11 atoms, 576 k-points): 39 s on 16 vCPUs (AMD EPYC)."]}}